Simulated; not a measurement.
{"formula": "Ba2YNbO6", "space_group": "C2/m", "property": "spin–orbit splittings at the band edges", "method": {"name": "r²SCAN with spin–orbit coupling", "program": "dft", "known_error": "In our tests on 11 semiconductors with no atom heavier than tellurium, r²SCAN's split-off energies were typically 5% under the measured ones (in Carrier and Wei, arXiv:cond-mat/0403409), while its gaps are usually too narrow, and its spin splittings have had only one test against measurement (Sakano et al., arXiv:1205.3005)."}, "notes": ["The bands, and so the gap, were made self-consistent with spin–orbit coupling, with no atom moved.", "The crystal has an inversion, which with time reversal keeps every level twofold, so no band's spins are split.", "Coordinates of k are in the reciprocal axes of the conventional cell.", "The remaining notes are on the crystal's structure and ground state.", "In a wide-gap oxide of Ti, V, Nb, Ta, Mo or W, the gap in r²SCAN is typically 0 to 15% below the measured edge of absorption, by our tests."], "structure": {"cell": {"a": 10.343, "b": 5.973, "c": 5.992, "beta": 125.34}, "sites": [["Ba", "4i", 0.2497, 0, 0.7487], ["Y", "2a", 0, 0, 0], ["Nb", "2d", 0, 0.5, 0.5], ["O", "4i", 0.2646, 0, 0.2274], ["O", "8j", 0.0191, 0.2639, 0.2841]], "relaxed_in": "r²SCAN", "starting_structure": "a calculated one from the Alexandria database"}, "values": {"r²SCAN_gap_without_the_coupling_eV": 3.61, "r²SCAN_gap_with_the_coupling_eV": 3.61, "valence_top_at": "zone-boundary point k = (0.5, 0.5, −0.5)", "conduction_bottom_at": "Γ", "valence_spin_splitting_meV": 0, "valence_spin_splitting_coefficient_α_eV_Å": 0, "conduction_spin_splitting_meV": 0, "conduction_spin_splitting_coefficient_α_eV_Å": 0}, "measured": ["Measured on Ba2YNbO6 (Fm-3m): band gap 3.8 eV (powder, diffuse reflectance)."], "ground_state": {"method": "r²SCAN", "program": "dft", "energy_above_hull_meV_per_atom": 0, "magnetic_order": "none"}, "notes_on_the_results": {"notes": ["Without the coupling, neither edge is a threefold level that lies clear of the other bands, so no split-off energy is given."]}, "run_times": {"this_property": ["r²SCAN+SOC single point with band energies (10 atoms, 4×4×4 k-mesh, with a search for the band edges over many further k-points): 12 s on 16 vCPUs (AMD EPYC)."]}}